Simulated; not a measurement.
{"formula": "CeAl2", "space_group": "Fd-3m", "property": "relaxed structure and ground state", "method": {"name": "BEEF-vdW", "program": "VASP 6.6.1", "in_general": "The crystal is relaxed with density functional theory in VASP, a plane-wave PAW code, using BEEF-vdW, a nonlocal van der Waals functional that was trained on molecules, solids and surfaces, with spin. DFT starts from a learned potential's guess (PET-MAD or PET-OMat) where that lies near the starting structure, and from the starting structure too where the guess goes far. A few collinear magnetic orders are tried wherever a moment survives, and the relaxation keeps the starting symmetry unless such an order lowers it. All this is at 0 K, for perfectly ordered crystals, without zero-point energy, spin–orbit coupling or a Hubbard U. VASP gives the energies, forces and stresses, and our own optimiser moves the atoms and the cell, with the stress corrected for the finite cutoff."}, "notes": ["Ce's 4f electrons are in the valence. Functionals often place such levels poorly, and we haven't tested BEEF-vdW on them."], "structure": {"origin_choice": 2, "cell": {"a": 7.992}, "sites": [["Ce", "8a", 0.125, 0.125, 0.125], ["Al", "16d", 0.5, 0.5, 0.5]], "relaxed_in": "BEEF-vdW", "starting_structure": "a measured one from the Crystallography Open Database", "before_relaxation": {"space_group": "Fd-3m", "origin_choice": 2, "cell": {"a": 8.05}, "sites": [["Ce", "8a", 0.125, 0.125, 0.125], ["Al", "16d", 0.5, 0.5, 0.5]]}}, "values": {"volume_Å3_per_atom": 21.27, "density_g_per_cm3": 5.05, "formation_energy_eV_per_atom": -0.492, "band_gap_eV": 0.0, "magnetic_order": "ferromagnetic", "net_spin_moment_μB_per_formula_unit": 1.13, "largest_atomic_spin_moment_μB": 0.95}, "measured": ["Measured at an unlisted temperature: a = 8.050 Å (Lees and Coles, Journal of Magnetism and Magnetic Materials 116, 386, 1992; COD 1540243). The relaxed volume is 2.1% smaller."], "notes_on_the_results": {"notes": ["Relaxed CeAl₂: space group Fd-3m, 6 atoms in the primitive cell, 21.27 Å³ per atom, 5.05 g/cm³", "Neighbours: Ce has 12 Al at 3.31 Å and 4 Ce at 3.46 Å. Al has 6 Al at 2.83 Å and 6 Ce at 3.31 Å [icosahedron].", "Formation energy: −0.492 eV per atom, from fcc Ce (space group Fm-3m) and fcc Al (space group Fm-3m).", "Magnetism: ferromagnetic, with a net moment of 1.13 μB per formula unit (μ₀M = 0.207 T). The moments within atomic spheres, whose radii are about 0.4 of each atom's shortest bond and so grow with it, are Ce 0.95 μB.", "This is the lowest state found from seven collinear starts. On the structure relaxed from parallel spins, rougher runs with fewer k-points give the states these energies in meV per Ce, by the share of Ce–Ce pairs that are opposed: parallel, 0; 1/4 at 3.46 Å and 7/12 at 6.63 Å, +13.8; 1/4 at 3.46 Å and 3/4 at 6.63 Å, +16.2; half at 3.46 Å and half at 6.63 Å, +18.2; all at 3.46 Å and all at 6.63 Å (0.5 μB on Ce), +59. With each relaxed and with the full k-points, the best other state of short period lies 12.2 meV per Ce higher. An order that turns over less often, as with two layers up and two down, or unevenly, as with one spin in four, lies closer to parallel spins, at +10.9 meV per Ce with the full k-points, but isn't counted as the best other state. The list leaves out further states, from +36 up.", "Band gap (BEEF-vdW): none, so it is a metal. The density of states at the Fermi level, averaged over about 0.1 eV, is 2.51 per eV per atom. Its spin polarisation is 72%, in favour of the majority spin."]}, "run_times": {"this_calculation": ["VASP, BEEF-vdW single point, 11 runs: from 26 s (6 atoms, 6×6×6 k-mesh, light settings) to 8.3 min (6 atoms, 8×8×8 k-mesh, spin-polarised) on 16 vCPUs, summing to 30 min.", "VASP, BEEF-vdW single point, 2 runs (24 atoms, spin-polarised): 11 min (64 k-points, light settings) and 18 min (128 k-points) on 32 vCPUs (AMD EPYC).", "The learned potential PET-OMat, finite-difference Hessian to precondition DFT's relaxation, 3 runs: from 8 s (24 atoms) to 13 s (6 atoms) on 4 vCPUs (AMD EPYC), summing to 31 s.", "VASP, BEEF-vdW relaxation, 2 runs (spin-polarised): 2.2 min (6 atoms, 6×6×6 k-mesh, 3 steps) and 15 min (12 atoms, 108 k-points, 4 steps) on 16 vCPUs (AMD EPYC).", "VASP, BEEF-vdW relaxation (24 atoms, 128 k-points, spin-polarised, 4 steps): 35 min on 32 vCPUs (Intel Xeon).", "VASP, BEEF-vdW single point with band energies (6 atoms, 8×8×8 k-mesh, bands at 45 k-points, spin-polarised): 2.1 min on 16 vCPUs (AMD EPYC).", "Together these used 47 vCPU-hours."]}}